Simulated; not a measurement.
{"formula": "Hg2BeTe3", "space_group": "Cmc2_1", "property": "spin–orbit splittings at the band edges", "method": {"name": "r²SCAN with spin–orbit coupling", "program": "dft", "known_error": "In our tests on 11 semiconductors with no atom heavier than tellurium, r²SCAN's split-off energies were typically 5% under the measured ones (in Carrier and Wei, arXiv:cond-mat/0403409), while its gaps are usually too narrow, and its spin splittings have had only one test against measurement (Sakano et al., arXiv:1205.3005)."}, "notes": ["The bands, and so the gap, were made self-consistent with spin–orbit coupling, with no atom moved.", "The remaining notes are on the crystal's structure and ground state.", "Without spin–orbit coupling, a narrow gap in r²SCAN+rVV10 of a compound of Sb, Te, Hg or Tl can be too wide as well as too narrow.", "With spin–orbit coupling a gap in r²SCAN+rVV10 is usually too narrow, so it needn't be nearer the real one than the gap without."], "values": {"r²SCAN_gap_without_the_coupling_eV": 0.83, "r²SCAN_gap_with_the_coupling_eV": 0.59, "valence_top_at": "Γ", "conduction_bottom_at": "Γ", "valence_spin_splitting_meV": 0, "valence_spin_splitting_coefficient_α_eV_Å": 0.13, "conduction_spin_splitting_meV": 0, "conduction_spin_splitting_coefficient_α_eV_Å": 0.33}, "structure": {"cell": {"a": 13.102, "b": 7.596, "c": 7.195}, "sites": [["Hg", "8b", 0.1584, 0.1696, 0], ["Be", "4a", 0, 0.3459, 0.494], ["Te", "4a", 0, 0.3686, 0.8377], ["Te", "8b", 0.1506, 0.1866, 0.391]], "relaxed_in": "r²SCAN+rVV10", "starting_structure": "a calculated one from the Open Quantum Materials Database"}, "ground_state": {"method": "r²SCAN+rVV10", "program": "dft", "energy_above_hull_meV_per_atom": 13, "magnetic_order": "none"}, "notes_on_the_results": {"notes": ["Without the coupling, the valence edge at Γ has three levels within 219 meV. With it, the second pair of levels there lies 117 meV lower than the first, and the third 894 meV lower. The closest fit to one threefold level has a split-off energy of 819 meV. That doesn't count as a value, since without the coupling another level lies 762 meV lower, and the coupling here may be strong enough to mingle the two.", "Without the coupling, the conduction edge isn't a threefold level that lies clear of the other bands, so it gets no split-off energy.", "Spins at the valence edge: the band's two branches lie within 1 meV of each other. Near Γ they part by 2αk, with a linear coefficient α of 0.13 eV Å along [1 0 0], 0.07 along [0 1 0], and next to nothing at right angles to both. The spins circle round the point at right angles to k, in Rashba's pattern. Their component along any one axis makes up at most 80% of their squared length, with each direction of k weighted by its splitting squared. Rashba's pattern makes up 90% of the spins' squared length, with the same weights.", "Spins at the conduction edge: the band's two branches lie within 1 meV of each other. Near Γ they part by 2αk, with a linear coefficient α of 0.33 eV Å along [0 1 0] and next to nothing across it. The spins keep mostly to one axis, along [1 0 0]. Their component along it makes up 99% of their squared length, with each direction of k weighted by its splitting squared. Rashba's pattern makes up 58% of the spins' squared length, with the same weights."]}, "run_times": {"this_property": ["r²SCAN single point, 2 runs (12 atoms): 13 s (36 k-points) and 36 s (120 k-points) on 4 vCPUs (AMD EPYC).", "r²SCAN single point with band energies (12 atoms, 72 k-points, bands at 76 k-points): 22 s on 16 vCPUs (Intel Xeon).", "r²SCAN single point with band energies (12 atoms, 72 k-points, bands at 4 k-points): 22 s on 4 vCPUs (AMD EPYC).", "r²SCAN+SOC single point with band energies (12 atoms, 48 k-points, with a search for the band edges over many further k-points): 71 s on 16 vCPUs (AMD EPYC).", "Together these used 30 vCPU-minutes."]}}